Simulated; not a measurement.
{"series": "Joins of W(110) and Co(0001)", "what_changes": "the share of the two first planes' atoms that have changed places", "about": "These values are gathered from the members' own records, and the series may have further members that aren't given here. A pair of members is compared in the methods that have both. The methods disagree on it if two put it in opposite orders, each by more than any stated margin, and it's otherwise too close to tell if one is within that margin. Signs are counted likewise. A percentage is null where the mean size is within the margin. Agreement between methods doesn't show that they're right.", "quantities": [{"quantity": "the specific resistance at 300 K, in fΩ m²", "methods_and_checks": ["Landauer transmission at zero bias between perfect leads, by plane-wave DFT, with every method on one structure. The value is 1/G − (1/G₁ + 1/G₂)/2, where G₁ and G₂ are the ballistic conductances of the two leads alone. In a magnet each spin's resistance is found alone, and the two are combined in parallel. This method missed its lab check. On sharp joins of 27 pairs of elemental metals, the main method differed from the resistances measured in cold, mostly sputtered multilayers by a factor of 1.8 on average, with 16 too high, and several off by over threefold. A magnet counted by a quarter of the sum of its two spins' resistances. Without the 4 pairs that mix most in those samples the mean factor was 1.6. Where two pairs' measurements differ by over 75%, it ordered them rightly 83% of the time. Through a layer of h-BN it was many orders of magnitude under the one measurement, whose transferred sheet may not have been in clean contact. We found no usable measurement for a conducting liner, a residue or a compound's join."], "members": [{"member": "none"}, {"member": "about 25%"}, {"member": "about 50%"}]}, {"quantity": "the work of adhesion (the least, where several interfaces were parted), in J/m²", "methods_and_checks": ["Plane-wave DFT, at 0 K, with the other methods as single points. Works of adhesion missed our lab check, on 12 similar pairs, nearly all with Cu. Clean cells at 0 K differed from the measurements, most of which were made hot, by 99% of their size on average (10 too high)."], "members": [{"member": "none"}, {"member": "about 25%"}, {"member": "about 50%"}]}]}